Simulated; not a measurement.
{"series": "Guests making the same hops into vacancies of amorphous Ta₂N: hop 3, between sites of Ta", "what_changes": "the guest", "about": "These values are gathered from the members' own records, and the series may have further members that aren't given here. A pair of members is compared in the methods that have both. The methods disagree on it if two put it in opposite orders, each by more than any stated margin, and it's otherwise too close to tell if one is within that margin. Signs are counted likewise. A percentage is null where the mean size is within the margin. Agreement between methods doesn't show that they're right.", "quantities": [{"quantity": "the energy of putting the guest on that site, against both elements, in eV", "methods_and_checks": ["Plane-wave PAW DFT, on paths that a learned potential proposed, in cells of 100 to 120 atoms that learned potentials quenched. The other methods are single points on them, and PBEsol's and RPBE's are scaled to their own volumes. This sort of host hasn't been checked. In metallic glasses, changes between guests in the main method's mean activation over the host's own atom missed those in measured activation energies of diffusion by 105% of their size. Sites differ, and one guest's barriers in one host scatter by a median 60% of their mean."], "members": [{"member": "Li", "r²SCAN": 0.43, "PBEsol": 0.47, "RPBE": 0.41}, {"member": "Be", "r²SCAN": 0.42, "PBEsol": 0.41, "RPBE": 0.39}, {"member": "B", "r²SCAN": 1.21, "PBEsol": 1.14, "RPBE": 1.14}, {"member": "Na", "r²SCAN": 2.05, "PBEsol": 2.2, "RPBE": 2.11}, {"member": "Mg", "r²SCAN": 0.67, "PBEsol": 0.69, "RPBE": 0.67}, {"member": "Al", "r²SCAN": -0.18, "PBEsol": -0.19, "RPBE": -0.15}, {"member": "Si", "r²SCAN": -0.05, "PBEsol": -0.26, "RPBE": -0.04}, {"member": "P", "r²SCAN": -0.62, "PBEsol": -0.72, "RPBE": -0.42}, {"member": "K", "r²SCAN": 3.84, "PBEsol": 3.86, "RPBE": 3.92}, {"member": "Ti", "r²SCAN": -0.72, "PBEsol": -0.68, "RPBE": -0.64}, {"member": "V", "r²SCAN": -0.17, "PBEsol": -0.1, "RPBE": -0.14}, {"member": "Fe"}, {"member": "Co"}, {"member": "Ni"}, {"member": "Cu", "r²SCAN": 0.59, "PBEsol": 0.57, "RPBE": 0.54}, {"member": "Zn", "r²SCAN": 0.36, "PBEsol": 0.37, "RPBE": 0.41}, {"member": "Ga", "r²SCAN": 0.05, "PBEsol": -0.02, "RPBE": 0.12}, {"member": "Ge", "r²SCAN": 0.29, "PBEsol": 0.11, "RPBE": 0.33}, {"member": "Y", "r²SCAN": 0.4, "PBEsol": 0.31, "RPBE": 0.38}, {"member": "Zr", "r²SCAN": -0.18, "PBEsol": -0.22, "RPBE": -0.2}, {"member": "Nb", "r²SCAN": -0.08, "PBEsol": -0.06, "RPBE": -0.07}, {"member": "Mo", "r²SCAN": 0.39, "PBEsol": 0.37, "RPBE": 0.36}, {"member": "Ru", "r²SCAN": 0.33, "PBEsol": 0.43, "RPBE": 0.31}, {"member": "Rh", "r²SCAN": -0.31, "PBEsol": -0.26, "RPBE": -0.28}, {"member": "Pd", "r²SCAN": -0.01, "PBEsol": -0.07, "RPBE": -0.04}, {"member": "Ag", "r²SCAN": 1.18, "PBEsol": 1.06, "RPBE": 1.13}, {"member": "In", "r²SCAN": 1.0, "PBEsol": 0.98, "RPBE": 1.18}, {"member": "Sn", "r²SCAN": 0.93, "PBEsol": 0.84, "RPBE": 0.99}, {"member": "Sb", "r²SCAN": 1.15, "PBEsol": 1.0, "RPBE": 1.19}, {"member": "La", "r²SCAN": 1.3, "PBEsol": 1.16, "RPBE": 1.14}, {"member": "Hf", "r²SCAN": -0.24, "PBEsol": -0.25, "RPBE": -0.19}, {"member": "W", "r²SCAN": 0.75, "PBEsol": 0.68, "RPBE": 0.68}, {"member": "Re", "r²SCAN": 0.7, "PBEsol": 0.76, "RPBE": 0.67}, {"member": "Ir", "r²SCAN": -0.26, "PBEsol": -0.14, "RPBE": -0.21}, {"member": "Pt", "r²SCAN": -0.6, "PBEsol": -0.45, "RPBE": -0.49}, {"member": "Au", "r²SCAN": 0.34, "PBEsol": 0.34, "RPBE": 0.39}, {"member": "Bi", "r²SCAN": 2.12, "PBEsol": 2.0, "RPBE": 2.13}]}, {"quantity": "the guest's binding to the vacancy, positive where they attract, in eV", "methods_and_checks": ["Plane-wave PAW DFT, on paths that a learned potential proposed, in cells of 100 to 120 atoms that learned potentials quenched. The other methods are single points on them, and PBEsol's and RPBE's are scaled to their own volumes. This sort of host hasn't been checked. In metallic glasses, changes between guests in the main method's mean activation over the host's own atom missed those in measured activation energies of diffusion by 105% of their size. Sites differ, and one guest's barriers in one host scatter by a median 60% of their mean."], "members": [{"member": "Li", "r²SCAN": 0.62, "PBEsol": 0.62, "RPBE": 0.65}, {"member": "Be", "note": "Beside the vacancy the guest led to an arrangement that is lower for the host's own atom too, and that gain would count as binding."}, {"member": "B", "note": "Its record lists a doubt.", "r²SCAN": -0.15, "PBEsol": -0.33, "RPBE": -0.06}, {"member": "Na", "note": "The guest's places with and without the vacancy are 1.2 Å apart, so the difference between two sites might count as binding."}, {"member": "Mg", "r²SCAN": 0.94, "PBEsol": 0.99, "RPBE": 0.95}, {"member": "Al", "r²SCAN": 0.02, "PBEsol": 0.12, "RPBE": 0.09}, {"member": "Si", "note": "Beside the vacancy the guest led to an arrangement that is lower for the host's own atom too, and that gain would count as binding."}, {"member": "P", "note": "Its record lists a doubt.", "r²SCAN": 0.63, "PBEsol": 0.33, "RPBE": 0.68}, {"member": "K", "note": "The guest's places with and without the vacancy are 1.6 Å apart, so the difference between two sites might count as binding."}, {"member": "Ti", "r²SCAN": 0.09, "PBEsol": 0.13, "RPBE": 0.09}, {"member": "V", "r²SCAN": -0.18, "PBEsol": -0.4, "RPBE": -0.33}, {"member": "Fe"}, {"member": "Co"}, {"member": "Ni"}, {"member": "Cu", "note": "Its record lists a doubt.", "r²SCAN": -0.13, "PBEsol": -0.11, "RPBE": -0.02}, {"member": "Zn", "note": "Its record lists a doubt.", "r²SCAN": 0.32, "PBEsol": 0.35, "RPBE": 0.39}, {"member": "Ga", "r²SCAN": 0.31, "PBEsol": 0.37, "RPBE": 0.38}, {"member": "Ge", "note": "Beside the vacancy the guest led to an arrangement that is lower for the host's own atom too, and that gain would count as binding."}, {"member": "Y", "note": "The guest's places with and without the vacancy are 1.4 Å apart, so the difference between two sites might count as binding."}, {"member": "Zr", "r²SCAN": 1.05, "PBEsol": 1.06, "RPBE": 0.93}, {"member": "Nb", "r²SCAN": 0.08, "PBEsol": 0.14, "RPBE": 0.04}, {"member": "Mo", "r²SCAN": -0.29, "PBEsol": -0.22, "RPBE": -0.28}, {"member": "Ru", "note": "Its record lists a doubt.", "r²SCAN": 0.11, "PBEsol": 0.09, "RPBE": 0.09}, {"member": "Rh", "note": "The guest's places with and without the vacancy are 1.1 Å apart, so the difference between two sites might count as binding."}, {"member": "Pd", "note": "Its record lists a doubt.", "r²SCAN": 0.17, "PBEsol": 0.16, "RPBE": 0.21}, {"member": "Ag", "r²SCAN": 0.42, "PBEsol": 0.39, "RPBE": 0.51}, {"member": "In", "r²SCAN": 0.9, "PBEsol": 0.92, "RPBE": 0.98}, {"member": "Sn", "r²SCAN": 0.96, "PBEsol": 1.02, "RPBE": 0.96}, {"member": "Sb", "note": "The pair falls from its start with hardly any barrier, so that is no resting place."}, {"member": "La", "note": "The guest's places with and without the vacancy are 1.4 Å apart, so the difference between two sites might count as binding."}, {"member": "Hf", "r²SCAN": 0.82, "PBEsol": 0.85, "RPBE": 0.77}, {"member": "W", "r²SCAN": -0.32, "PBEsol": -0.31, "RPBE": -0.29}, {"member": "Re", "r²SCAN": -0.23, "PBEsol": -0.16, "RPBE": -0.25}, {"member": "Ir", "note": "The guest's places with and without the vacancy are 1.0 Å apart, so the difference between two sites might count as binding."}, {"member": "Pt", "note": "Its record lists a doubt.", "r²SCAN": 0.28, "PBEsol": 0.1, "RPBE": 0.34}, {"member": "Au", "note": "Its record lists a doubt.", "r²SCAN": 0.47, "PBEsol": 0.5, "RPBE": 0.53}, {"member": "Bi", "note": "The pair falls from its start with hardly any barrier, so that is no resting place."}]}, {"quantity": "the hop's barrier, in eV", "methods_and_checks": ["Plane-wave PAW DFT, on paths that a learned potential proposed, in cells of 100 to 120 atoms that learned potentials quenched. The other methods are single points on them, and PBEsol's and RPBE's are scaled to their own volumes. This sort of host hasn't been checked. In metallic glasses, changes between guests in the main method's mean activation over the host's own atom missed those in measured activation energies of diffusion by 105% of their size. Sites differ, and one guest's barriers in one host scatter by a median 60% of their mean."], "members": [{"member": "Li", "note": "From both sites the guest relaxed to within 1 Å of one place, so it makes no hop between them."}, {"member": "Be", "note": "Its record lists a doubt.", "r²SCAN": 1.19, "PBEsol": 1.0, "RPBE": 1.03}, {"member": "B", "note": "Its record lists a doubt.", "r²SCAN": 0.05, "PBEsol": 0.02, "RPBE": 0.05}, {"member": "Na", "note": "From both sites the guest relaxed to within 1 Å of one place, so it makes no hop between them."}, {"member": "Mg", "note": "From both sites the guest relaxed to within 1 Å of one place, so it makes no hop between them."}, {"member": "Al", "r²SCAN": 0.59, "PBEsol": 0.42, "RPBE": 0.52}, {"member": "Si", "note": "Its record lists a doubt.", "r²SCAN": 0.42, "PBEsol": 0.42, "RPBE": 0.3}, {"member": "P", "note": "Its record lists a doubt.", "r²SCAN": 0.43, "PBEsol": 0.37, "RPBE": 0.4}, {"member": "K", "note": "From both sites the guest relaxed to within 1 Å of one place, so it makes no hop between them."}, {"member": "Ti", "r²SCAN": 0.48, "PBEsol": 0.36, "RPBE": 0.5}, {"member": "V", "r²SCAN": 0.43, "PBEsol": 0.38, "RPBE": 0.49}, {"member": "Fe"}, {"member": "Co"}, {"member": "Ni"}, {"member": "Cu", "note": "Its record lists a doubt.", "r²SCAN": 0.27, "PBEsol": 0.24, "RPBE": 0.24}, {"member": "Zn", "note": "Its record lists a doubt.", "r²SCAN": 0.46, "PBEsol": 0.37, "RPBE": 0.38}, {"member": "Ga", "r²SCAN": 0.5, "PBEsol": 0.4, "RPBE": 0.41}, {"member": "Ge", "note": "Its record lists a doubt.", "r²SCAN": 0.15, "PBEsol": 0.14, "RPBE": 0.08}, {"member": "Y", "note": "From both sites the guest relaxed to within 1 Å of one place, so it makes no hop between them."}, {"member": "Zr", "r²SCAN": 0.31, "PBEsol": 0.19, "RPBE": 0.36}, {"member": "Nb", "r²SCAN": 0.64, "PBEsol": 0.59, "RPBE": 0.62}, {"member": "Mo", "r²SCAN": 0.51, "PBEsol": 0.53, "RPBE": 0.48}, {"member": "Ru", "note": "Its record lists a doubt.", "r²SCAN": 0.64, "PBEsol": 0.66, "RPBE": 0.65}, {"member": "Rh", "note": "Its record lists a doubt.", "r²SCAN": 0.6, "PBEsol": 0.65, "RPBE": 0.6}, {"member": "Pd", "note": "Its record lists a doubt.", "r²SCAN": 0.3, "PBEsol": 0.32, "RPBE": 0.3}, {"member": "Ag", "note": "The guest hardly rests at its start, as its path rises by under 0.05 eV, on the band or in the single points."}, {"member": "In", "note": "From both sites the guest relaxed to within 1 Å of one place, so it makes no hop between them."}, {"member": "Sn", "r²SCAN": 0.39, "PBEsol": 0.3, "RPBE": 0.3}, {"member": "Sb", "note": "The guest hardly rests at its start, as its path rises by under 0.05 eV, on the band or in the single points."}, {"member": "La", "note": "From both sites the guest relaxed to within 1 Å of one place, so it makes no hop between them."}, {"member": "Hf", "r²SCAN": 0.48, "PBEsol": 0.32, "RPBE": 0.49}, {"member": "Ta", "r²SCAN": 0.72, "PBEsol": 0.58, "RPBE": 0.71}, {"member": "W", "r²SCAN": 0.6, "PBEsol": 0.56, "RPBE": 0.59}, {"member": "Re", "r²SCAN": 0.63, "PBEsol": 0.56, "RPBE": 0.68}, {"member": "Ir", "note": "Its record lists a doubt.", "r²SCAN": 0.94, "PBEsol": 0.86, "RPBE": 0.86}, {"member": "Pt", "note": "Its record lists a doubt.", "r²SCAN": 0.55, "PBEsol": 0.44, "RPBE": 0.5}, {"member": "Au", "note": "Its record lists a doubt.", "r²SCAN": 0.34, "PBEsol": 0.31, "RPBE": 0.29}, {"member": "Bi", "note": "The guest hardly rests at its start, as its path rises by under 0.05 eV, on the band or in the single points."}]}, {"quantity": "the energy of forming the vacancy beside the guest and making the hop, over that for the host's own atom, in eV", "methods_and_checks": ["Plane-wave PAW DFT, on paths that a learned potential proposed, in cells of 100 to 120 atoms that learned potentials quenched. The other methods are single points on them, and PBEsol's and RPBE's are scaled to their own volumes. This sort of host hasn't been checked. In metallic glasses, changes between guests in the main method's mean activation over the host's own atom missed those in measured activation energies of diffusion by 105% of their size. Sites differ, and one guest's barriers in one host scatter by a median 60% of their mean."], "members": [{"member": "Li", "note": "From both sites the guest relaxed to within 1 Å of one place, so it makes no hop between them."}, {"member": "Be", "note": "Beside the vacancy the guest led to an arrangement that is lower for the host's own atom too, and that gain would count as binding."}, {"member": "B", "note": "Its record lists a doubt.", "r²SCAN": -0.52, "PBEsol": -0.23, "RPBE": -0.6}, {"member": "Na", "note": "From both sites the guest relaxed to within 1 Å of one place, so it makes no hop between them."}, {"member": "Mg", "note": "From both sites the guest relaxed to within 1 Å of one place, so it makes no hop between them."}, {"member": "Al", "r²SCAN": -0.15, "PBEsol": -0.28, "RPBE": -0.28}, {"member": "Si", "note": "Beside the vacancy the guest led to an arrangement that is lower for the host's own atom too, and that gain would count as binding."}, {"member": "P", "note": "Its record lists a doubt.", "r²SCAN": -0.92, "PBEsol": -0.54, "RPBE": -0.99}, {"member": "K", "note": "From both sites the guest relaxed to within 1 Å of one place, so it makes no hop between them."}, {"member": "Ti", "r²SCAN": -0.33, "PBEsol": -0.35, "RPBE": -0.3}, {"member": "V", "r²SCAN": -0.11, "PBEsol": 0.2, "RPBE": 0.11}, {"member": "Fe"}, {"member": "Co"}, {"member": "Ni"}, {"member": "Cu", "note": "Its record lists a doubt.", "r²SCAN": -0.32, "PBEsol": -0.23, "RPBE": -0.46}, {"member": "Zn", "note": "Its record lists a doubt.", "r²SCAN": -0.58, "PBEsol": -0.57, "RPBE": -0.73}, {"member": "Ga", "r²SCAN": -0.53, "PBEsol": -0.56, "RPBE": -0.68}, {"member": "Ge", "note": "Beside the vacancy the guest led to an arrangement that is lower for the host's own atom too, and that gain would count as binding."}, {"member": "Y", "note": "From both sites the guest relaxed to within 1 Å of one place, so it makes no hop between them."}, {"member": "Zr", "r²SCAN": -1.46, "PBEsol": -1.45, "RPBE": -1.28}, {"member": "Nb", "r²SCAN": -0.17, "PBEsol": -0.14, "RPBE": -0.13}, {"member": "Mo", "r²SCAN": 0.09, "PBEsol": 0.16, "RPBE": 0.05}, {"member": "Ru", "note": "Its record lists a doubt.", "r²SCAN": -0.19, "PBEsol": -0.01, "RPBE": -0.15}, {"member": "Rh", "note": "The guest's places with and without the vacancy are 1.1 Å apart, so the difference between two sites might count as binding."}, {"member": "Pd", "note": "Its record lists a doubt.", "r²SCAN": -0.59, "PBEsol": -0.43, "RPBE": -0.63}, {"member": "Ag", "note": "The guest hardly rests at its start, as its path rises by under 0.05 eV, on the band or in the single points."}, {"member": "In", "note": "From both sites the guest relaxed to within 1 Å of one place, so it makes no hop between them."}, {"member": "Sn", "r²SCAN": -1.29, "PBEsol": -1.3, "RPBE": -1.38}, {"member": "Sb", "note": "The guest hardly rests at its start, as its path rises by under 0.05 eV, on the band or in the single points."}, {"member": "La", "note": "From both sites the guest relaxed to within 1 Å of one place, so it makes no hop between them."}, {"member": "Hf", "r²SCAN": -1.05, "PBEsol": -1.11, "RPBE": -0.99}, {"member": "W", "r²SCAN": 0.21, "PBEsol": 0.29, "RPBE": 0.16}, {"member": "Re", "r²SCAN": 0.14, "PBEsol": 0.14, "RPBE": 0.21}, {"member": "Ir", "note": "The guest's places with and without the vacancy are 1.0 Å apart, so the difference between two sites might count as binding."}, {"member": "Pt", "note": "Its record lists a doubt.", "r²SCAN": -0.44, "PBEsol": -0.24, "RPBE": -0.55}, {"member": "Au", "note": "Its record lists a doubt.", "r²SCAN": -0.85, "PBEsol": -0.78, "RPBE": -0.95}, {"member": "Bi", "note": "The guest hardly rests at its start, as its path rises by under 0.05 eV, on the band or in the single points."}]}]}